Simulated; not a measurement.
{"formula": "K2Na(O2)4", "space_group": "P-1", "property": "electric field gradients and quadrupole couplings", "method": {"name": "r²SCAN", "program": "dft", "known_error": "In our tests on 74 crystals, none a known magnet or with a U, 83 quadrupole couplings lay typically 10% from the measured ones, but small ones can be far off, and in four salts with nearly degenerate d orbitals Fe's Mössbauer splittings were mostly 1.6 to 3 times too large."}, "notes": ["The gradients are for atoms at rest. Vzz is the tensor's principal value of largest size. A coupling is the size of eQVzz/h, for the isotope's tabulated quadrupole moment Q (Stone, IAEA, INDC(NDS)-0833, 2021). A site's number counts its element's sites in the structure's order.", "The gradients are those of the magnetic state, whose order, uneven filling of the orbitals or slight distortion can give a site a gradient or an asymmetry that the structure's symmetry forbids. Where it makes a site's atoms differ, the largest is given. An NQR line leaves out the hyperfine field of that order, which would split it.", "The remaining notes are on the crystal's structure and ground state.", "Where the moments lie on non-metals, the gap in r²SCAN can be far narrower than a hybrid functional's.", "r²SCAN can choose the wrong magnetic order, or give one to a crystal that really has none."], "caution": "Some of these results are doubtful; see the notes after them.", "structure": {"cell": {"a": 4.492, "b": 4.551, "c": 8.851, "alpha": 76.79, "beta": 75.12, "gamma": 89.31}, "sites": [["K", "2i", 0.3656, 0.3864, 0.2768], ["Na", "1a", 0, 0, 0], ["O", "2i", 0.037, 0.535, 0.9203], ["O", "2i", 0.1953, 0.274, 0.6283], ["O", "2i", 0.1766, 0.0132, 0.6008], ["O", "2i", 0.4593, 0.9691, 0.0803]], "relaxed_in": "r²SCAN", "starting_structure": "a calculated one from the Alexandria database"}, "values": {"sites": {"K": {"Vzz_1e21_V_per_m2": 0.62, "asymmetry": 0.71, "isotope": "39K", "quadrupole_coupling_size_MHz": 0.908, "highest_NQR_line_MHz": 0.49}, "Na": {"Vzz_1e21_V_per_m2": 0.58, "asymmetry": 0.7, "Vzz_axis": "at 72° to its shortest bond (to O)", "isotope": "23Na", "quadrupole_coupling_size_MHz": 1.45, "highest_NQR_line_MHz": 0.783}, "O1": {"Vzz_1e21_V_per_m2": 22.5, "asymmetry": 0.88, "isotope": "17O", "quadrupole_coupling_size_MHz": 13.9, "highest_NQR_line_MHz": 3.76}, "O2": {"Vzz_1e21_V_per_m2": 19.7, "asymmetry": 0.78, "isotope": "17O", "quadrupole_coupling_size_MHz": 12.2, "highest_NQR_line_MHz": 3.35}, "O3": {"Vzz_1e21_V_per_m2": 19.1, "asymmetry": 0.67, "isotope": "17O", "quadrupole_coupling_size_MHz": 11.8, "highest_NQR_line_MHz": 3.31}, "O4": {"Vzz_1e21_V_per_m2": 23.2, "asymmetry": 0.92, "isotope": "17O", "quadrupole_coupling_size_MHz": 14.4, "highest_NQR_line_MHz": 3.84}}}, "ground_state": {"method": "r²SCAN", "program": "dft", "energy_above_hull_meV_per_atom": 0, "magnetic_order": "ferromagnetic"}, "notes_on_the_results": {"notes": ["Where the asymmetry is near 1, Vzz's sign and axis say little.", "The remaining notes are on the crystal's structure and ground state.", "The crystal's relaxation moved far from the starting structure."]}, "run_times": {"this_property": ["r²SCAN single point with electric field gradients (11 atoms, 270 k-points, spin-polarised): 52 s on 16 vCPUs (Intel Xeon)."]}}